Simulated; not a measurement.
{"property": "migration barrier of a dopant or an impurity", "host": "SiO2", "host_structure": "α-quartz", "guest": "Pt", "defect": "interstitial Pt", "charge": 0, "unpaired_electrons": 0, "choice_of_charge": "A rough first look in r²SCAN tried the charges +2, +1 and 0. This one was taken as the lowest of those over part of the gap. It needn't be the stable one at a given Fermi level.", "definition": "The highest point of the lowest path that was found on which the guest can travel without end in at least one direction, counted from the defect's lowest form (a form is a relaxed local minimum), at a fixed charge and spin. As for diffusion in equilibrium, the path needn't pass through that form, though a guest that starts there has to get out of it first. The guest may take a host atom's site while that atom stays beside it (within 3.3 Å for the lowest form, unless the path has a lower one, and about 4.7 Å on the way, or 0.3 Å more in the larger cell). It leaves out the energy to form the defect, and any trapping at others.", "method": "Plane-wave PAW DFT in our DFT code, on the host's r²SCAN lattice, with the supercell fixed and all atoms free. Forms were relaxed from many starts and joined by climbing-image elastic bands, in r²SCAN at 420 eV, in 72 sites with one mean-value k-point. The search then went on from its low forms and hops in 243 sites with the Γ point. In all it took 203 relaxations and 185 bands in r²SCAN. r²SCAN's barrier is from single points on the deciding structures, at 520 eV with one mean-value k-point. HSE06's adds to each of those the change from r²SCAN to HSE06 in the 72-site cell, where both relaxed the forms and the bands. HSE06 had no search of its own. The barrier has no spin polarisation. Single points at 420 eV, with the searches' k-points, then tested the lowest form and the highest saddle against r²SCAN's triplet and, if that lay under 2.5 eV above, against a start with opposite spins. Warnings about magnetism can come from those. There is no zero-point, thermal, spin–orbit or added dispersion term.", "known_errors": "Against measured barriers of interstitials, r²SCAN missed 13 in covalent semiconductors, mostly silicon, by 0.11 eV on average (at worst 0.75 too low); 5 of H, Li and He in TiO₂, SnO₂ and In₂O₃ by 0.42 eV on average (at worst 1.15 too low); and 10 loosely measured ones, most in nitrides, by 0.43 eV on average (at worst 1.15 too low). HSE06 did about as well. None was of a halogen or in HfO₂, ZrO₂ or Al₂O₃, and a measured barrier can include trapping or be along a harder direction. The search can miss a lower form or path. A second one, with other random starts and twice the effort, moved 3 of 97 barriers by over 0.1 eV. VASP, on the same structures, came within 0.02 eV of 18 r²SCAN barriers of closed-shell defects in hosts with a gap, on average, and 0.11 at worst.", "migration_barrier_eV": {"r2SCAN": 0.49, "HSE06": 0.47}, "r2SCAN_barrier_is_for_travel": "along [0 0 1]", "directions": {"about": "These are r²SCAN's as relaxed, and those by extent count from form A. Directions and planes are in the conventional cell, and stand for their equivalents, which together may span more dimensions than one path does. All but the lowest had a lighter search, and so are upper bounds.", "r2SCAN_barriers_by_extent_of_travel_eV": {"along [0 0 1]": 0.49, "in all three dimensions": 1.19}}, "path": {"about": "Structures and energies here are r²SCAN's as relaxed, before the final single points, and energies count from form A. A letter stands for all of a form's copies by symmetry, and a hop may be taken either way. Up to five of the lowest forms are listed, with those on the path. Other atoms than those named may lie well off their sites.", "forms": {"A": {"r2SCAN_energy_eV": 0.0, "is": "Pt between the sites. Nearest to the guest are 2 O at 1.99 to 2.08 Å and 1 Si at 2.31 Å."}, "B": {"r2SCAN_energy_eV": 0.05, "is": "Pt between the sites. Nearest to the guest are 2 O at 2.00 to 2.07 Å and 1 Si at 2.32 Å."}, "C": {"r2SCAN_energy_eV": 0.12, "is": "Pt between the sites. Nearest to the guest are 2 O at 2.02 to 2.05 Å and 2 Si at 2.36 to 2.46 Å."}, "D": {"r2SCAN_energy_eV": 0.15, "is": "Pt between the sites. Nearest to the guest are 2 O at 2.02 to 2.04 Å and 1 Si at 2.37 Å."}, "E": {"r2SCAN_energy_eV": 0.18, "is": "Pt between the sites. Nearest to the guest are 2 O at 1.99 to 2.08 Å and 1 Si at 2.40 Å."}}, "hops": [{"hop": 1, "between": ["A", "C"], "largest_moves": "Pt by 1.1 Å", "r2SCAN_energies_along_it_eV": [0.0, 0.06, 0.49, 0.18, 0.12], "is_the_highest": true, "its_moments_or_occupations_change_on_the_way": true}, {"hop": 2, "between": ["A", "C"], "largest_moves": "Pt by 1.1 Å", "r2SCAN_energies_along_it_eV": [0.0, 0.02, 0.09, 0.31, 0.47, 0.33, 0.19, 0.13, 0.12]}], "a_sequence_of_hops_that_repeats": [1, 2], "at_the_highest_saddle": "Nearest to the guest are 1 O at 2.01 Å, 1 Si at 2.29 Å and 2 O at 2.43 to 2.46 Å."}, "r2SCAN_as_relaxed_by_sites_in_the_supercell_eV": {"72": 0.45, "243": 0.49, "72, for the larger cell's form and saddle": 0.45}, "structures": {"about": "The cells are the host's r²SCAN ones. The atoms are those within 4.5 Å of the guest, in Å from it, as r²SCAN relaxed them. The saddle needn't lie beside the lowest form.", "space_group": "P3_221 (154)", "conventional_cell_ang": [[4.921, 0.0, 0.0], [-2.46, 4.262, 0.0], [0.0, 0.0, 5.416]], "supercell_ang": [[-7.381, 12.785, 0.0], [-7.381, -12.785, 0.0], [0.0, 8.523, 16.249]], "lowest_form": ["Pt 0.00 0.00 0.00", "O -0.08 1.92 0.52", "O -0.12 -2.06 -0.31", "Si 0.93 1.85 -1.02", "Si -1.68 1.90 0.93", "O -2.25 0.55 1.61", "O 1.08 -1.62 2.10", "O -2.16 -1.05 -1.69", "Si 0.95 -2.64 0.85", "O 1.23 1.08 -2.46", "Si -1.62 -2.37 -0.98", "O 2.38 2.17 -0.35", "O 2.87 0.27 1.49", "Si 1.93 -0.34 2.65", "O 2.85 -0.91 -1.65", "O -2.57 2.27 -0.36", "O 0.94 0.77 3.27", "Si 2.00 -0.27 -2.88", "O 0.32 3.26 -1.60", "O 2.35 -2.85 0.11", "O -2.56 -2.81 0.25", "Si 3.36 1.67 0.83", "O 0.99 -1.40 -3.45", "O -1.75 3.05 2.06", "Si -3.11 -0.26 2.71", "Si -3.07 -0.33 -2.82", "Si 3.37 -2.30 -1.03", "O 0.34 -4.02 1.40", "O -1.49 -3.53 -2.07", "O -2.10 -0.92 3.79", "O -2.10 0.29 -3.95"], "highest_saddle": ["Pt 0.00 0.00 0.00", "O -0.19 -1.94 0.50", "Si -1.70 -1.49 -0.35", "O 0.95 1.68 -1.48", "O -0.21 2.34 0.73", "Si 0.98 -2.04 1.63", "Si 1.86 0.47 -2.12", "O -2.67 -0.31 -0.99", "O 2.81 -0.17 -0.97", "Si 0.87 2.88 -0.36", "O 0.98 -0.86 2.74", "O 0.93 -0.61 -2.87", "O -2.15 1.12 2.09", "O 2.41 -2.12 0.88", "Si -1.70 2.50 1.41", "O -1.59 -2.59 -1.56", "O -2.66 -2.07 0.84", "O 2.68 1.06 2.06", "Si 3.32 -1.56 -0.33", "Si 1.84 0.40 3.28", "O 2.29 3.06 0.35", "O -2.69 2.93 0.22", "Si -3.29 0.48 -2.22", "O -2.16 1.07 -3.23", "O 0.62 -3.42 2.37", "O 0.86 1.52 3.90", "Si 3.28 2.45 1.49", "Si -0.65 -3.75 -2.14", "O 0.37 4.23 -1.04", "Si 0.85 -1.79 -3.96", "O 2.82 1.12 -3.25", "Si -3.09 0.47 3.24"]}, "warnings_in_any_run_including_those_set_aside": {"cutoff_below_recommended": "The cutoff of 420 eV is below the recommended 500 eV.", "changed_orbitals": "An atom's p, d or f electrons moved to other orbitals or atoms between two SCF runs.", "neb_end_point": "The last end point is at least 0.029 eV higher than another geometry on the same side of the energy maximum, so the barrier from this end point is underestimated.", "neb_electronic_states": "The barrier may be based on energies from two different electronic states.", "lost_moment": "An atom or the cell lost its initial magnetic moment."}, "run_times": ["a first look at one charge, with several r²SCAN relaxations side by side, in our DFT code (73 atoms): 210 s on 16 vCPUs (AMD EPYC).", "a stretch of the search, which is many r²SCAN relaxations and elastic bands, in our DFT code, 4 runs (73 to 244 atoms): 299 to 6,310 s each on 16 vCPUs (AMD EPYC).", "r²SCAN single point, in our DFT code, 2 runs (73 atoms): 9 to 13 s each on 16 vCPUs (AMD EPYC).", "r²SCAN single point, at the higher cutoff and on the finer mesh, in our DFT code, 5 runs (244 atoms): 43 to 55 s each on 16 vCPUs (AMD EPYC).", "relaxations in r²SCAN and then in HSE06, in our DFT code, 3 runs (73 atoms): 54 to 63 s each on 16 vCPUs (AMD EPYC).", "elastic bands in r²SCAN and then in HSE06, with their ends' relaxations, in our DFT code, 2 runs (73 atoms): 194 to 209 s each on 16 vCPUs (AMD EPYC).", "HSE06 single point, in our DFT code (73 atoms): 34 s on 16 vCPUs (AMD EPYC).", "r²SCAN single points that test a closed shell against spin-polarised states, in our DFT code (244 atoms): 167 s on 16 vCPUs (AMD EPYC).", "r²SCAN and HSE06 single points that test a closed shell against spin-polarised states, in our DFT code, 2 runs (73 atoms): 128 to 131 s each on 16 vCPUs (AMD EPYC)."]}